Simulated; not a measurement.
{"formula": "MgIn2S4", "space_group": "Fd-3m", "property": "point defect", "of": {"defect": "In on Mg's site"}, "method": {"name": "HSE06 supercell at one k-point, with the atoms held where r²SCAN left them after a search in PBEsol, and corrected for its size", "program": "VASP 6.6.1, with our DFT code for the band gap and the permittivities, and pydefect 0.10.1 for the correction"}, "notes": ["Charges from +1 to −1 were calculated, in a supercell of 56 atoms whose images lie 10.8 Å apart. There, at one mean-value k-point, away from Γ, VASP relaxed eleven defect structures with PBEsol, and then, with r²SCAN, the best at each charge that the defect held. A relaxation stops, often at its first step in the second functional, once it is predicted to gain under 4 meV more in the first or 8 meV in the second, and that gain is counted. One that runs out of steps may have up to 50 meV left. The size correction (after Kumagai and Oba) uses a static permittivity of 11.4.", "Only the nearest neighbours are listed, so longer bonds may be left out.", "The remaining notes are on the crystal's structure and ground state.", "The gap in r²SCAN is typically 20 to 30% too narrow, by our tests."], "caution": "Some of these results are doubtful; see the notes after them.", "values": {"host_band_gap_eV": 2.75, "stable_charges": [1, -1], "transition_levels": [{"charges": "+1/-1", "above_valence_band_eV": 2.54, "below_conduction_band_eV": 0.21}]}, "structure": {"origin_choice": 2, "cell": {"a": 10.8}, "sites": [["Mg", "8a", 0.125, 0.125, 0.125], ["In", "16d", 0.5, 0.5, 0.5], ["S", "32e", 0.257, 0.257, 0.257]], "relaxed_in": "r²SCAN", "starting_structure": "a calculated one from the Materials Project"}, "ground_state": {"method": "r²SCAN", "program": "our DFT code", "energy_above_hull_meV_per_atom": 0, "magnetic_order": "none"}, "notes_on_the_results": {"notes": ["VASP then ran HSE06 on three of the defect's structures and on the perfect cell, with the atoms held. Those are the states that were stable in r²SCAN or might become so, and the hybrid hasn't tested any other charge. The valence-band top is the perfect cell's highest level, moved by r²SCAN's step from its k-point to the true top, and the gap of 2.7 eV is HSE06's by our DFT code.", "As the Fermi level rises through the gap, the defect's charge goes from +1 to −1. (+1/−1) lies 2.54 eV above the valence-band top and 0.21 eV below the conduction-band bottom. It takes more than one electron at once (negative U), and there the charge 0 lies 0.16 eV higher by a hydrogen-like estimate.", "Counting from the valence-band top, the study from r²SCAN's energies, in the same gap, has (+1/−1) at 2.53 eV.", "At a charge of +1, it has 4 S at 2.48 Å, where Mg had 4 S at 2.47 Å. At a charge of −1, it has 6 S at 2.62 to 3.14 Å and 1 Mg at 3.06 Å, where Mg had 4 S at 2.47 Å (of which 1 S is now 4.14 Å away), and lies 1.7 Å off the site.", "HSE06 often makes so wide a gap too narrow, by a few tenths of an eV or, in the widest, by over 2 eV, so levels may lie further from one edge or both than is given, and one just inside the true gap may be missed.", "The remaining notes are on the crystal's structure and ground state.", "Only estimates put some other structures of this formula higher, so one may still be lower. They rest partly on a stored DFT result in our DFT code's r²SCAN+rVV10, shifted by a fit to the scale of our DFT code's r²SCAN, and partly on a structure that a learned potential relaxed, and DFT didn't."], "on_the_method": {"known_error": "This sort of defect wasn't checked systematically, but donors' levels deeper than 0.1 eV were 0.3 eV from measured ones on average, and anion vacancies' 0.5 eV."}}, "run_times": {"this_property": ["Our DFT code, r²SCAN single point (14 atoms, 3×3×3 k-mesh): 3 s on 4 vCPUs (Intel Xeon 6975P-C).", "Our DFT code, HSE06 single point with band energies (14 atoms, 3×3×3 k-mesh, bands at 1 k-point): 76 s on 16 vCPUs (AMD EPYC).", "Our DFT code, r²SCAN single point with band energies (14 atoms, 4×4×4 k-mesh, bands at 4 k-points): 6 s on 4 vCPUs (AMD EPYC).", "Our DFT code, r²SCAN DFPT Γ-point phonons, permittivity and Born charges with their ground state (14 atoms, 4×4×4 k-mesh, further k-points of its own for the field's response): 32 s on 16 vCPUs (AMD EPYC).", "pydefect, finite-size charge corrections, 13 runs: 1 to 3 s each on 4 vCPUs, summing to 31 s.", "Its runs, timed or not, include those on the perfect crystal, and the semilocal search for the defect's structures."]}}